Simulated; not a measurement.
{"formula": "Rb2K2IrO4", "space_group": "C2/m", "property": "orbital make-up of the electronic states", "method": {"name": "r²SCAN, with Löwdin's projections of the states", "program": "our DFT code", "known_error": "In our tests on 61 crystals, our DFT code and VASP agreed within 0.05 eV on a centre and 1 point on a share nine times in ten, but another choice of orbitals often changes a share by 10 to 60% of itself, and typically moves a centre by 0.1 eV, or by 0.3 for an early metal's d and 0.7 for a metal's p."}, "notes": ["Our DFT code projects the states on free atoms' orbitals, made orthogonal by Löwdin's method, and our own script averages over energy, so counts and shares are approximate.", "A shell's centre is the mean energy of the middle 80% of its filled states, over all its element's atoms, and its marks are the means around their 10% and 90% points. Its count includes its share of the bonds, so a formally empty shell has one too.", "What a shell has below the lowest energy that is counted, as in the 2s bands of N, O and F, is left out, so its count can be short.", "Energies are from the valence-band top, and states are counted down to −12 eV, or −17 for Rb 4p and K 3p. A shell may have gaps between its marks, so its centre is a mean and needn't be a level. Weight in a distant band can pull a mark far out, and the centre too.", "The shares of the highest filled and the lowest empty state are means over any states that are degenerate with them. Those within 0.3 eV can differ, since a flatter band nearby can outweigh that state.", "The rest of the states lies in shells that aren't named, such as most elements' outer s, or in no orbital, as between the atoms. Most metals' empty p shells aren't projected on, so their neighbours' counts and shares take in part of that weight.", "These states are calculated without spin–orbit coupling, which would split Ir 5d and Rb 4p.", "The remaining notes are on the crystal's structure and ground state.", "With spin–orbit coupling a gap in r²SCAN is usually too narrow, so it needn't be nearer the real one than the gap without.", "The magnetic orders were compared without spin–orbit coupling, which is strong on Ir, and can change which is lowest.", "r²SCAN can choose the wrong magnetic order, or give one to a crystal that really has none."], "caution": "The crystal's structure or ground state is in some doubt; see the notes after the results.", "values": {"filled_shells": {"Rb 4p": {"electrons_per_atom": 5.9, "centre_eV": -11.25, "lower_mark_eV": -11.6, "upper_mark_eV": -10.9}, "K 3p": {"electrons_per_atom": 5.9, "centre_eV": -14.01, "lower_mark_eV": -14.2, "upper_mark_eV": -13.9}, "Ir 5d": {"electrons_per_atom": 6.7, "centre_eV": -3.82, "lower_mark_eV": -5.9, "upper_mark_eV": -0.5}, "O 2p": {"electrons_per_atom": 5.1, "centre_eV": -2.9, "lower_mark_eV": -5.5, "upper_mark_eV": -1.1}}, "shares_within_0.3_eV_of_the_valence_band_top_percent": {"O 2p": 53, "Ir 5d": 42, "the rest": 6}, "shares_within_0.3_eV_of_the_conduction_band_bottom_percent": {"Ir 5d": 51, "O 2p": 43, "the rest": 6}, "shares_of_the_highest_filled_state_percent": {"O 2p": 54, "Ir 5d": 42, "the rest": 5}, "shares_of_the_lowest_empty_state_percent": {"Ir 5d": 52, "O 2p": 40, "the rest": 9}}, "structure": {"cell": {"a": 9.67, "b": 6.435, "c": 6.057, "beta": 107.53}, "sites": [["Rb", "4i", 0.3834, 0, 0.1631], ["K", "4i", 0.195, 0, 0.5914], ["Ir", "2a", 0, 0, 0], ["O", "8j", 0.1124, 0.2098, 0.1994]], "relaxed_in": "r²SCAN", "starting_structure": "a calculated one, made by putting other elements into a structure from the Materials Project or the Crystallography Open Database and relaxing it with the learned potential PET-OMat"}, "ground_state": {"method": "r²SCAN", "program": "our DFT code", "energy_above_hull_meV_per_atom": 0, "magnetic_order": "antiferromagnetic"}, "notes_on_the_results": {"notes": ["The highest energy at which Rb 4p holds most of the states is −10.80 eV, and the next band begins 4.70 eV above that. The highest energy at which K 3p holds most of the states is −13.75 eV, and the next band begins 2.10 eV above that.", "The remaining notes are on the crystal's structure and ground state.", "Without a U, the gap in r²SCAN of a compound with moments on an open d shell can be several times too narrow."]}, "run_times": {"this_property": ["Our DFT code, r²SCAN single point with density of states (18 atoms, 5×5×5 k-mesh, 11×11×11 k-mesh for the density of states, spin-polarised): 51 s on 16 vCPUs (AMD EPYC)."]}}